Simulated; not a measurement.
{"formula": "Rb3Dy3HfS8", "space_group": "R-3m", "property": "effective masses", "method": {"name": "r²SCAN+rVV10 without spin–orbit coupling or phonons, as the bare bands' conductivity masses, averaged over each edge's carriers at 300 K", "program": "Our DFT code and BoltzTraP2 26.3.1", "known_error": "We have no test with 4f electrons in the core, and in our tests against HSE06 with spin–orbit coupling, r²SCAN's mean masses were 8% off for the electrons of 12 semiconductors and 13% off for the holes of nine, which were mostly too light."}, "notes": ["A carrier's mass is the harmonic mean over directions.", "The distance to the next band is the least at one k-point, among the states within 0.1 eV of the edge.", "Real 4f levels, which are left out, can lie within the gap, and then take the place of a band edge.", "Spin–orbit coupling splits a degenerate valence top, and can make the holes' density-of-states mass lighter.", "The remaining notes are on the crystal's structure and ground state.", "Dy is calculated as trivalent, with its 4f electrons held in the core, so their moment and levels are left out. Its PAW file is pslibrary's, regenerated with an added f projector that was set by agreement with VASP.", "The gap in r²SCAN+rVV10 is usually too narrow, but the 4f levels that are left out, above all Pr's and Tb's, can really lie inside a wide gap, and make the real one narrower still."], "structure": {"cell": {"a": 7.873, "c": 23.216}, "sites": [["Rb", "9d", 0.5, 0, 0.5], ["Dy", "9e", 0.5, 0, 0], ["Hf", "3a", 0, 0, 0], ["S", "6c", 0, 0, 0.269], ["S", "18h", 0.1575, 0.8425, 0.0618]], "relaxed_in": "r²SCAN+rVV10", "starting_structure": "a calculated one from the Alexandria database"}, "values": {"electron_mass_mₑ": 0.62, "electron_masses_by_direction_mₑ": {"in the ab plane": 0.5, "along c": 1.2}, "electron_density_of_states_mass_mₑ": 0.64, "effective_density_of_conduction_states_at_300_K_per_cm3": 1.3e+19, "conduction_bottom_at": "Γ", "distance_to_the_next_conduction_band_eV": 0.25, "hole_mass_mₑ": 0.86, "hole_masses_by_direction_mₑ": {"in the ab plane": 0.59, "along c": 11}, "hole_density_of_states_mass_mₑ": 2.0, "effective_density_of_valence_states_at_300_K_per_cm3": 7.2e+19, "valence_top_at": "Γ", "distance_to_the_next_valence_band_eV": 0.0}, "ground_state": {"method": "r²SCAN+rVV10", "program": "our DFT code", "energy_above_hull_meV_per_atom": 3, "magnetic_order_without_4f_moments": "none"}, "notes_on_the_results": {"notes": ["Two bands meet at the valence top, to within 5 meV."]}, "run_times": {"this_property": ["Our DFT code, r²SCAN+rVV10 single point with band energies, 5 runs (15 atoms, 25 k-points): from 9 s (bands at 24 k-points) to 34 s (bands at 320 k-points) on 16 vCPUs (Intel Xeon), summing to 1.8 min.", "Our DFT code, r²SCAN+rVV10 single point with band energies (15 atoms, 25 k-points, bands at 9 k-points): 27 s on 4 vCPUs (Intel Xeon).", "BoltzTraP2, band interpolation and Boltzmann transport (15 atoms, 6 bands, 209 irreducible k-points): 14 s on 4 vCPUs (AMD EPYC).", "Together these used 32 vCPU-minutes."]}}